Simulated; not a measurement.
{"formula": "CsAgPmCl5", "space_group": "C2/c", "property": "refractive index and optical absorption", "method": {"name": "r²SCAN+rVV10 by independent particles, moved to HSE06's gap, without excitons, local fields, phonons or spin–orbit coupling", "program": "our DFT code", "known_error": "We have no test with 4f electrons held in the core, and in our tests on 54 other crystals with direct gaps over 1.2 eV, it missed the refractive index measured below the gap by 3% on average."}, "notes": ["The 4f electrons of Pm are held in the core, so every transition from or to them is missing, and the real crystal can absorb light below these onsets.", "The onsets rest on HSE06's gap, which is too narrow in such halides, and leave out excitons, which lower a real edge and so take back part of that error. In our tests on five, that gap lay from 1.5 eV under the measured edge of absorption to 0.3 above it.", "The remaining notes are on the crystal's structure and ground state.", "Pm is calculated as trivalent, with its 4f electrons held in the core, so their moment and levels are left out. Its PAW file is pslibrary's, regenerated with an added f projector that was set by agreement with VASP.", "r²SCAN+rVV10 puts Cu's and Ag's filled d levels too high, so such a compound's gap is typically 1 to 2 eV too narrow, and can close."], "structure": {"cell": {"a": 8.626, "b": 12.42, "c": 10.103, "beta": 106.6}, "sites": [["Cs", "4e", 0, 0.3531, 0.25], ["Ag", "4e", 0, 0.6727, 0.25], ["Pm", "4a", 0, 0, 0], ["Cl", "4e", 0, 0.0788, 0.25], ["Cl", "8f", 0.104, 0.1988, 0.5929], ["Cl", "8f", 0.1885, 0.4331, 0.955]], "relaxed_in": "r²SCAN+rVV10", "starting_structure": "a calculated one from the Alexandria database"}, "values": {"refractive_index_at_long_wavelengths": 1.72, "electronic_permittivity": 2.95, "refractive_index_at_589_nm": 1.75, "refractive_index_at_589_nm_by_polarisation": {"at 34° from a": 1.72, "at 51° from c": 1.76, "along b": 1.76}, "birefringence_at_long_wavelengths": 0.038, "birefringence_at_589_nm": 0.043, "abbe_number": 35, "onset_of_direct_absorption_at_1_per_μm_eV": 4.96, "onset_above_band_gap_eV": 0.27, "onset_of_direct_absorption_at_10_per_μm_eV": 5.42, "direct_absorption_at_589_nm_per_μm": 0, "efficiency_of_an_ideal_solar_cell_0.5_μm_thick_by_direct_absorption_percent": 0.0}, "ground_state": {"method": "r²SCAN+rVV10", "program": "our DFT code", "energy_above_hull_meV_per_atom": 71, "magnetic_order_without_4f_moments": "none"}, "notes_on_the_results": {"notes": ["Every transition is moved up by 1.03 eV, which makes the least direct gap 4.69 eV, as in HSE06. That is also its band gap.", "The transition across r²SCAN+rVV10's least direct gap, at Γ, is weak: its Kane energy 2|p|²/m is 0.35 eV, as a mean over polarisations. The first transition at that point whose mean Kane energy is 1 eV or more lies 1.99 eV higher.", "Some polarisation reaches 1 per μm at 4.73 eV, and at 5.10 eV all of them do, a spread of 0.37 eV. The first polarisation lies along a and the last at 7° from c, 82° apart.", "Up to 12 eV, the mean ε₂, smoothed by 0.1 eV, has peaks of 1.7 at 5.7 eV, 2.8 at 7.9 eV and 3.5 at 9.3 eV."]}, "run_times": {"this_property": ["Our DFT code, HSE06 single point with band energies (16 atoms, 12 k-points, bands at 5 k-points): 9.4 min on 16 vCPUs (AMD EPYC).", "Our DFT code, r²SCAN+rVV10 single point with independent-particle optics (16 atoms, 45 k-points, 174 bands, k·p interpolation between the k-points): 22 s on 16 vCPUs (AMD EPYC).", "Our DFT code, r²SCAN+rVV10 single point with independent-particle optics (16 atoms, 45 k-points, 1 k-point for the optics, 53 empty bands): 23 s on 16 vCPUs (Intel Xeon).", "Together these used 2.7 vCPU-hours."]}}